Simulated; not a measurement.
{"formula": "Bi4Ge3O12", "space_group": "I-43d", "property": "the gap, split-off energies, and Rashba and valley splittings of an insulator", "method": {"name": "a study of the band edges with spin–orbit coupling, starting from the crystal as relaxed in r²SCAN", "program": "dft", "settings": {"functional": "r2SCAN"}, "run_in": "r²SCAN with spin–orbit coupling", "as_run": ["The DFT code calculated the crystal again in r²SCAN with spin–orbit coupling, self-consistently and with no atom moved."], "in_general": "The DFT code finds the band edges self-consistently with spin–orbit coupling, on the ground state's structure. A Rashba or other linear coefficient is half the slope at which the spins' branches part, from where time reversal joins them. In r²SCAN, split-off energies lie typically 5% under the measurements in Carrier and Wei (arXiv:cond-mat/0403409). One giant Rashba splitting matches Sakano's photoemission (arXiv:1205.3005). The gaps are too narrow. The DFT code gives the levels and spins. Our own scripts take their differences and slopes, and take the crystal field out of a split-off energy by Hopfield's model."}, "notes": ["The DFT code calculated the crystal again in r²SCAN with spin–orbit coupling, self-consistently and with no atom moved."], "structure": {"cell": {"a": 10.543}, "sites": [["Bi", "16c", 0.0865, 0.0865, 0.0865], ["Ge", "12a", 0.375, 0, 0.25], ["O", "48e", 0.0383, 0.1238, 0.6804]], "relaxed_in": "r²SCAN", "starting_structure": "a measured one from the Crystallography Open Database"}, "values": {"band_gap_with_spin–orbit_coupling_in_r²SCAN_in_eV": 3.71, "split-off_energy_of_the_valence_edge_in_r²SCAN_in_eV": null, "spin_splitting_at_the_valence_edge_in_r²SCAN_in_meV": 0, "linear_coefficient_of_the_valence_edge's_spin_splitting_in_r²SCAN_in_eV_Å": null, "share_of_Rashba's_pattern_in_the_valence_edge's_spins_in_r²SCAN_in_%": null, "share_of_the_valence_edge's_spins_on_one_axis_in_r²SCAN_in_%": null, "overall_share_of_the_valence_edge's_spins_on_one_axis_in_r²SCAN_in_%": null, "split-off_energy_of_the_conduction_edge_in_r²SCAN_in_eV": null, "spin_splitting_at_the_conduction_edge_in_r²SCAN_in_meV": 33, "linear_coefficient_of_the_conduction_edge's_spin_splitting_in_r²SCAN_in_eV_Å": null, "share_of_Rashba's_pattern_in_the_conduction_edge's_spins_in_r²SCAN_in_%": null, "share_of_the_conduction_edge's_spins_on_one_axis_in_r²SCAN_in_%": null, "overall_share_of_the_conduction_edge's_spins_on_one_axis_in_r²SCAN_in_%": null, "valley_splitting_of_the_valence_edge_in_r²SCAN_in_meV": 0}, "notes_on_the_results": {"notes": ["Band gap with the coupling: 3.71 eV, indirect, from a point near k = (0.98, 0.02, 0) to a point near k = (0.79, 0.2, 0.2), against 4.18 eV without it. At the conduction edge's k-point the direct gap is only 56 meV wider. Here k is in the reciprocal axes of the conventional cell.", "Without the coupling, neither edge is a threefold level that lies clear of the other bands, so no split-off energy is given.", "Spins at the valence edge: the band's two branches lie within 1 meV of each other. At H the level is fourfold, or nearly, so no one linear coefficient describes it.", "Spins at the conduction edge: the band's two branches lie 33 meV apart. The edge is a valley away from the k-points at which time reversal makes them meet, so it has no linear coefficient. Of such points the band comes nearest to the edge at N, 110 meV higher, near which its branches part by 2αk, with α of 0.43 eV Å along [1 1 0] and next to nothing across it."]}, "run_times": {"this_calculation": ["r²SCAN+SOC single point with band energies (38 atoms, 3×3×3 k-mesh, with a search for the band edges over many further k-points): 24 min on 16 vCPUs (Intel Xeon)."]}}